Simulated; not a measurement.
{"step": "cyclo[CH(SiH)CHCHCHCH]* → (Cp)* + SiH*", "abbreviations": {"Cp": "cyclopentadienyl, C5H5"}, "face": "NiSi(010)", "about": "Part of a network of reactions for the thermal atomic layer deposition of NiSi on itself. The slab was cut from the crystal at rev-vdW-DF2's lattice (a = 5.156, b = 3.364, c = 5.600 Å), and is 6.7 Å thick, with its lowest 40% of atoms held and Ni and Si outermost. In rev-vdW-DF2 its surface energy is 16% above that of the lowest face that was tried, (111), at chemical potentials midway between those of the film's equilibria with its two neighbouring solids. In rev-vdW-DF2's tests of this slab with Cl, CO and an adatom, a finer k-mesh than the energies' moved an energy of adsorption by up to 0.01 eV (0.9%), a wider cell (where the site was the same) by 0.05 eV (3.9%), and more held layers by 0.03 eV (2.3%), where the percentages are of those energies' mean size. Large adsorbates in the wide cell also shift the top atoms sideways, by up to 0.5 Å, which those tests don't cover. ", "method": "Plane-wave PAW DFT in our DFT code. rev-vdW-DF2 made the structures and vibrations, from starts that learned potentials proposed, and r²SCAN+rVV10, optB88-vdW and RPBE are single points on those structures. optB88-vdW is close kin to rev-vdW-DF2, so their agreement shows little, and RPBE has no dispersion, so it binds large fragments too weakly. A star marks what is adsorbed. Each fragment is alone in its cell on a clean face, where a film that grows is crowded and rough. Energies are electronic, with no zero-point energy unless they say so. The slab is Ni40Si40, with its lowest 32 atoms held, in a cell of 1.16 nm² by 22.5 Å, with a dipole correction. Its k-mesh is 2×2 shifted for structures and 3×3 shifted for energies, which are extrapolated from a Gaussian smearing of 0.2 eV. Each energy had a search for lower electronic states. rev-vdW-DF2's also tested for a magnet, and the other methods have spin only where it found one. Wavenumbers are with the slab held still, so by the reduced mass the stretch of a bond to one of its atoms is too low, by up to about half where that atom is much the lighter. Reactants and products are each at their lowest found, and apart, from runs that aren't among those timed here. Atoms count as bonded within 1.22 times the sum of their covalent radii plus 0.1 Å, and hollows of different stacking aren't told apart.", "search": "The learned potential PET-MAD began 18 scans and 40 guesses with the bonds half made, and refined the lowest, which it also tried at 24 other places. Another learned potential climbed from 32 copies of the lowest tops. DFT tried 2 of the lowest paths, and a lower one may exist. Moves between sites and conformers are taken to be faster than the step. One calculator jumped between all these structures, which is the likely cause of any warning on its trajectory's energy.", "known_errors": ["Against 15 barriers of small molecules on Ru, Rh, Ir and NiAl, derived from measurements (three are those of functionals that match molecular beams, one of them RPBE), the mean absolute error was 0.41 eV (46% of the mean size) in rev-vdW-DF2, 0.50 (55%) in r²SCAN+rVV10, 0.35 (39%) in optB88-vdW and 0.16 (18%) in RPBE. On average rev-vdW-DF2 put the 7 from the gas 0.56 eV (77%) too low, the 5 splittings on the surface 0.29 eV (31%) too low and the 3 recombinations 0.28 eV (22%) too high. In rev-vdW-DF2, 29 differences between them of over 0.2 eV (0.87 on average) were 58% off, and 86% had the right sign. So rev-vdW-DF2 missed our pass mark (0.2 eV and 25%, with differences under 50% off and 85% right in sign). RPBE met it. Trends between faces are barely tested. No measured case had a halogen, a precursor or a large ligand, or was on Mo or a silicide.", "A random 162 steps were searched again on PET-MAD alone, about three times as hard and from another seed. In rev-vdW-DF2 its top was over 0.1 eV lower (about 14% of a typical barrier) in 24, and that much higher in 11. Only 10 of the lower ones were converged saddles that lead to the products, and those were at most 0.5 eV lower.", "As a test of the program alone, VASP made r²SCAN+rVV10 single points on the same structures for 1099 steps of smaller fragments without spin. Its barriers differed from our DFT code's by a mean 0.004 eV (0.6% of their mean size), and by at most 0.03."], "outcome": "The top is a saddle that was converged on DFT's forces, with a negative curvature along its mode. DFT relaxations from its two sides gave the structures before and after it. Those could stop at 0.05 eV/Å, so either may be a shelf and no true minimum.", "top_above_the_reactants_eV": {"rev-vdW-DF2": 0.67, "r²SCAN+rVV10": 0.8, "optB88-vdW": 0.67, "RPBE": 0.61, "range": "0.19 eV, 28% of their mean size (0.13 eV without RPBE)"}, "reaction_energy_eV": {"rev-vdW-DF2": -0.24, "r²SCAN+rVV10": -0.26, "optB88-vdW": -0.19, "RPBE": -0.33, "range": "0.14 eV, 55% of their mean size (0.07 eV without RPBE)", "signs": "agree"}, "rates": {"about": "By transition-state theory, at kT/h over the highest in free energy of the top and the two sides, with no tunnelling, diffusion or count of equivalent paths. Where two fragments meet, a constant is per site, and is to be multiplied by both coverages. The adsorbate's atoms vibrate harmonically on a rigid slab, with imaginary modes and those under 50 cm⁻¹ raised to that, which understates the entropy of what is loosely bound.", "°C": [200, 300, 400], "forward": {"rev-vdW-DF2_zero_point_change_to_the_top_eV": -0.06, "rev-vdW-DF2_prefactor_over_the_top_at_300_°C_per_s": "2.6e+13", "log10_rate_constant_per_s": {"rev-vdW-DF2": [6.8, 8.0, 8.9], "r²SCAN+rVV10": [5.4, 6.9, 7.9], "optB88-vdW": [6.8, 8.0, 8.9], "RPBE": [7.5, 8.6, 9.4], "range": [2.1, 1.7, 1.5], "range_without_RPBE": [1.4, 1.1, 1.0]}}, "backward": {"rev-vdW-DF2_zero_point_change_to_the_top_eV": -0.04, "rev-vdW-DF2_prefactor_over_the_top_at_300_°C_per_s": "2.4e+13", "log10_rate_constant_per_s": {"rev-vdW-DF2": [4.0, 5.7, 6.8], "r²SCAN+rVV10": [2.4, 4.4, 5.8], "optB88-vdW": [4.6, 6.1, 7.3], "RPBE": [3.7, 5.5, 6.7], "range": [2.2, 1.7, 1.5], "range_without_RPBE": [2.2, 1.7, 1.5]}}}, "in_rev-vdW-DF2": {"apart": {"cyclo[CH(SiH)CHCHCHCH]*": "Si to 1 Ni and 2 Si; C to 1 Si (×2); C to 1 Ni (×2)", "(Cp)*": "C to 1 Si (×3); C to 1 Ni (×2)", "SiH*": "Si to 2 Ni and 2 Si"}, "along_the_path": {"before": {"eV_against_the_top_on_the_structures_mesh": -0.66, "parting_Si1–C3_Å": 1.96, "bonded": "Si to 1 Ni and 2 Si; C to 1 Ni (×2); C to 1 Si (×2)"}, "top": {"eV_against_the_top_on_the_structures_mesh": 0.0, "parting_Si1–C3_Å": 2.58, "bonded": "Si to 1 Ni and 2 Si; C to 1 Ni; C to 1 Si (×2)"}, "after": {"eV_against_the_top_on_the_structures_mesh": -0.46, "parting_Si1–C3_Å": 3.53, "bonded": "Si to 2 Ni and 2 Si; C to 1 Ni (×2); C to 1 Si (×2)"}}, "at_the_top": {"bonds_to_the_slab_Å": {"Si1–Ni(s)": [2.24], "Si1–Si(s)": [2.35, 2.91], "C7–Ni(s)": [2.14], "C9–Si(s)": [1.93], "C11–Si(s)": [1.96]}, "own_bonds_Å": {"Si1–H2": 1.51, "C3–C5": 1.41, "C5–C7": 1.41, "C7–C9": 1.52, "C3–C11": 1.5, "C9–C11": 1.54}, "bader_charge_e": -1.01, "bader_charges_e": {"Si1": 0.85, "C3": -0.17, "C5": -0.03, "C7": -0.14, "C9": -0.58, "C11": -0.54}, "work_function_eV": {"clean": 5.01, "with_it": 4.34}, "d_band_centre_of_the_bonded_atoms_when_clean_eV": -1.77, "largest_move_of_a_slab_atom_Å": 0.27, "wavenumbers_cm-1": "289i 80 128 187 227 268 295 310 383 526 554 572 636 663 701 760 784 857 879 913 965 991 1006 1041 1055 1155 1204 1257 1350 1383 2030 2926 2978 3058 3075 3100", "structure_Å": "Si1 0.00 0.00 1.36; H2 -0.13 0.55 2.76; C3 1.00 -2.10 2.47; H4 0.51 -1.49 3.22; C5 2.40 -2.28 2.47; H6 3.12 -1.54 2.83; C7 2.75 -3.58 2.05; H8 3.68 -4.06 2.40; C9 1.48 -4.39 1.81; H10 1.32 -5.20 2.55; C11 0.38 -3.32 1.86; H12 -0.55 -3.66 2.35; Si(s) 1.92 0.26 0.04; Si(s) -0.27 -2.62 0.14; Ni(s) -1.59 -0.78 -0.01; Ni(s) 3.49 -3.20 0.08; Si(s) 1.98 -4.96 0.04"}}, "run_times": ["a search for a fragment's poses with the learned potential PET-MAD (92 atoms): 654 s on 16 vCPUs (AMD EPYC).", "a search for a step's saddles with the learned potential PET-MAD (92 atoms): 1,308 s on 16 vCPUs (Intel Xeon).", "rev-vdW-DF2 search for a saddle and its ends in our DFT code, with the learned potential PET-MAD choosing the steps (92 atoms): 1,495 s on 16 vCPUs (Intel Xeon).", "rev-vdW-DF2 relaxation of a slab in our DFT code (80 atoms): 40 s on 16 vCPUs (Intel Xeon).", "rev-vdW-DF2 single point on a slab in our DFT code, with a search for lower electronic states, 3 runs (80 to 92 atoms): 25 to 353 s each on 16 vCPUs (AMD EPYC, Intel Xeon).", "r²SCAN+rVV10 single point on a slab in our DFT code, with a search for lower electronic states, 2 runs (80 to 92 atoms): 243 to 273 s each on 16 vCPUs (Intel Xeon).", "optB88-vdW single point on a slab in our DFT code, with a search for lower electronic states, 2 runs (80 to 92 atoms): 48 to 96 s each on 16 vCPUs (Intel Xeon).", "RPBE single point on a slab in our DFT code, with a search for lower electronic states, 2 runs (80 to 92 atoms): 28 to 79 s each on 16 vCPUs (AMD EPYC).", "searches for saddles and their ends with a learned potential, and not DFT (92 atoms): 28 s on one shared H100.", "rev-vdW-DF2 force constants of an adsorbate by finite differences in our DFT code, 2 runs (92 atoms): 649 to 866 s each on 16 vCPUs (AMD EPYC, Intel Xeon)."]}